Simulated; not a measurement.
{"formula": "Nb2O5", "space_group": "I4/mmm", "property": "point defect", "of": {"defect": "O vacancy", "site": ["O", "16l", 0.0693, 0.2099, 0]}, "method": {"name": "r²SCAN supercell at one k-point, searched from several starting structures in PBEsol, relaxed in VASP, given its energies by single points in our DFT code, corrected for its size, and set against HSE06's band edges", "program": "VASP 6.6.1 for the supercells' structures, with our DFT code for their energies, our DFT code for the band edges and the permittivity, and pydefect 0.10.1 for the correction", "known_error": "Seven anion vacancies' levels were 0.6 eV from measured ones on average; formation energies were 0.5 eV off for Schottky and Frenkel pairs, nearly all in halides, and a like calculation of neutral oxygen vacancies was 0.8 eV off. All those tests but the oxygen vacancies' had VASP's energies for the supercells, and not our DFT code's. The cells weren't relaxed again in our DFT code, which would usually change the energies only slightly."}, "notes": ["In such a compound of Nb, HSE06's gap may be too wide as well as too narrow, and the levels' depths err with it. The edges' error also passes into the formation energies of charged states, and of those with a shallow or localised carrier.", "The remaining notes are on the crystal's structure and ground state.", "A real form can lie above another if it is made at high pressure or temperature. DFT can also misrank two forms, as r²SCAN puts rutile above anatase, and hcp Co above bcc.", "The gap in r²SCAN is typically 20 to 30% too narrow, by our tests."], "caution": "Some of these results are doubtful; see the notes after them.", "structure": {"cell": {"a": 20.457, "c": 3.802}, "sites": [["Nb", "8i", 0.1313, 0, 0], ["Nb", "8i", 0.4003, 0, 0], ["Nb", "16l", 0.1351, 0.2662, 0], ["O", "8h", 0.0698, 0.0698, 0], ["O", "8h", 0.2061, 0.2061, 0], ["O", "8j", 0.0665, 0.5, 0], ["O", "8j", 0.3554, 0.5, 0], ["O", "16l", 0.0693, 0.2099, 0], ["O", "16l", 0.0687, 0.3475, 0], ["O", "16l", 0.2104, 0.3513, 0]], "relaxed_in": "r²SCAN", "starting_structure": "a calculated one from the Materials Project"}, "values": {"host_band_gap_eV": 2.85, "stable_charges": [2, 1, 0], "further_charges_may_be_stable": true, "transition_levels": [{"charges": "+2/+1", "above_valence_band_eV": 2.84, "below_conduction_band_eV": 0.01, "kind": "shallow donor"}, {"charges": "+1/0", "above_valence_band_eV": 2.85, "below_conduction_band_eV": 0.0, "kind": "shallow donor"}], "formation_energy_with_fermi_level_at_valence_band_top_eV": {"+2": -3.87, "+1": -1.03, "0": 1.81}, "formation_energy_with_fermi_level_in_mid_gap_eV": -1.02, "growth_for_these_energies": {"favours_the_defect": "most", "chemical_potentials_from_elements_at_0_K_eV": {"O": -2.53}, "in_equilibrium_with": ["solid Nb₁₂O₂₉ from the Materials Project"]}, "opposite_growth": {"chemical_potentials_from_elements_at_0_K_eV": {"O": -1.1}, "in_equilibrium_with": ["O₂ gas at 1000 K and 1 bar"], "adds_to_formation_energy_eV": 1.43}}, "ground_state": {"method": "r²SCAN", "program": "our DFT code", "energy_above_hull_meV_per_atom": 16, "magnetic_order": "none"}, "notes_on_the_results": {"notes": ["By its imaginary polar vibration the perfect crystal would distort at 0 K, and these numbers are for the undistorted form.", "Charges from +2 to 0 were calculated, in a supercell of 168 atoms whose images lie 11.4 Å apart. There, at one mean-value k-point, away from Γ, VASP relaxed eight defect structures with PBEsol, and then, with r²SCAN, the best at each charge that the defect held. A relaxation stops, often at its first step in the second functional, once it is predicted to gain under 4 meV more in the first or 8 meV in the second, and that gain is counted. One that runs out of steps may have up to 50 meV left. The size correction (after Kumagai and Oba) uses a static permittivity taken as 23 to over 200 by axis. In our DFT code's perturbation theory with r²SCAN a polar vibration is imaginary, at 86i cm⁻¹, so the crystal has no static permittivity of its own, and that vibration is taken as real and very soft. Of three sites it is on the one that is lowest at a charge of +2, by 2.10 and 4.71 eV in PBEsol. Its other charges were started only there, and on another site its levels may differ. Of the seven sites that O has, only three were calculated.", "Aligned by the mean electrostatic potential, HSE06's valence-band top lies 0.63 eV below r²SCAN's, and its conduction-band bottom 0.21 eV above r²SCAN's, whose gap is 2.01 eV with the supercell's settings. Unless it is said below, a deep level stays put while those edges move, so its depth changes by that edge's shift.", "The formation energies and levels are from single points in our DFT code with r²SCAN, at the same k-point, on the structures that VASP relaxed: the perfect cell's and the defect's at a charge of +2. The elements' energies are our DFT code's too, as the chemical potentials are. The structures, the spins, the orbitals that decide which states count and the band masses are VASP's. So are r²SCAN's own gap and band edges above.", "The level (+2/+1) is shallow: no deeper state of its electron was found by a search that began in PBEsol, and a hydrogen-like model with a calculated band mass of 0.53 free-electron masses binds it by under 0.01 eV. The level (+1/0) is shallow: no deeper state of its electron was found by a search that began in PBEsol, and a hydrogen-like model with a calculated band mass of 0.53 free-electron masses binds it by under 0.01 eV.", "At a charge of +2, its 2 nearest Nb (at first 1.77 to 2.14 Å away) move by 0.1 to 0.3 Å outwards.", "No run was made at a negative charge, since the search stops where PBEsol shows no level of the defect's own for more electrons, so such a state isn't ruled out.", "O₂ is taken as no richer than at 1000 K and 1 bar, and all else is at 0 K. With the Fermi level less than 1.94 eV above the valence-band top its energy is below zero, so it would form until it had pushed the Fermi level back.", "The remaining notes are on the crystal's structure and ground state.", "The crystal lies 16 meV per atom above another structure of this formula, a measured one (COD 1528678) in space group C2/c."]}, "run_times": {"this_property": ["Our DFT code, r²SCAN single point, 3 runs: from 36 s (56 atoms, 12 k-points) to 96 s (167 atoms, 1 k-point, charged cell) on 4 vCPUs, summing to 2.9 min.", "Our DFT code, HSE06 single point with band energies (56 atoms, 10 k-points, bands at 1 k-point): 2.5 min on 32 vCPUs (AMD EPYC).", "Our DFT code, r²SCAN single point with band energies (56 atoms, 40 k-points, bands at 4 k-points): 18 s on 16 vCPUs (AMD EPYC).", "Our DFT code, r²SCAN DFPT Γ-point phonons, permittivity and Born charges with their ground state (56 atoms, 20 k-points, further k-points of its own for the field's response): 8.0 min on 16 vCPUs (AMD EPYC).", "pydefect, finite-size charge corrections, 9 runs: 4 to 30 s each on 4 vCPUs (AMD EPYC), summing to 92 s.", "Its runs, timed or not, include those on the perfect crystal, and any on an element, but not those behind its hull of competing phases."]}}